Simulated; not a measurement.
{"formula": "GeO2", "space_group": "Pna2_1", "property": "surface energy and band edges", "of": {"face": "(1 0 0)", "termination": "O, with Ge at 0.20 Å, O at 0.42 Å and O at 1.85 Å beneath it as cut"}, "method": {"name": "r²SCAN on a slab, with HSE06 for the band edges that are marked so", "program": "dft", "known_error": "In our tests on ten faces, ionisation energies were on average 0.4 eV off in HSE06 and 0.8 in r²SCAN, and up to 1.1 and 1.7 too low (MgO), and seven faces' affinities 0.3 and 0.4 eV off on average, and up to 0.9 and 1.2; the surface energy is untested."}, "notes": ["The cut parts groups that share a corner in the crystal, and leaves the bridging O on only one of them. Such a face may bond again in a way that wasn't found, and lie much lower.", "The band edges are the crystal's own, and leave out the face's states in the gap.", "The cut breaks 11.1 Ge–O (1.74 to 1.75 Å) bonds per nm², for the two new faces together.", "The slab is bare and stoichiometric. A learned potential (PET-OMat) chose its cut and starting positions, from which r²SCAN relaxed it, with its middle held. A reconstruction may have been missed.", "The remaining notes are on the crystal's structure and ground state.", "The gap in r²SCAN is typically 20 to 30% too narrow, by our tests."], "caution": "Some of these results are doubtful; see the notes after them.", "values": {"surface_energy_J_per_m2": 1.24, "ionisation_energy_eV": 8.44, "electron_affinity_eV": 4.03, "ionisation_energy_hse06_eV": 9.3, "electron_affinity_hse06_eV": 3.64, "gap_at_face_eV": 3.06, "filled_surface_states_above_valence_top_eV": 0.96, "empty_surface_states_below_conduction_bottom_eV": 0.39, "tensile_surface_stress_averaged_over_directions_N_per_m": 2.0, "outer_atoms_move_out_from_slab_middle_A": {"O": -2.36}}, "structure": {"cell": {"a": 5.147, "b": 7.116, "c": 5.051}, "sites": [["Ge", "4a", 0.0668, 0.1247, 0], ["O", "4a", 0.0287, 0.08, 0.3379], ["O", "4a", 0.1111, 0.674, 0.4196]], "relaxed_in": "r²SCAN", "starting_structure": "a calculated one from the Alexandria database", "slab": {"atoms": 36, "thickness_A": 15.4, "surface_cell": {"a": 5.05, "b": 7.12, "gamma": 90.0}}}, "ground_state": {"method": "r²SCAN", "program": "dft", "energy_above_hull_meV_per_atom": 73, "magnetic_order": "none"}, "notes_on_the_results": {"notes": ["Relaxing forms new Ge–O bonds of 1.80 Å in place of severed ones.", "It moves O atoms by up to 2.8 Å, so the values are of a face that has rearranged, and may no longer end as it was cut.", "The face's states suggest that broken Ge–O bonds are left dangling, and a face that rebonds can have a far lower energy and other band edges.", "The gap at the face isn't converged with thickness: a thinner slab's is at most 2.75 eV.", "The surface stress isn't converged with thickness: a thinner slab gives 1.5 N/m.", "The remaining notes are on the crystal's structure and ground state.", "The crystal lies 73 meV per atom above another structure of this formula, one from the Materials Project in space group P4_2/mnm."]}, "run_times": {"this_property": ["The learned potential PET-OMat, first guess at the structure, which DFT may not use (12 atoms): 8 s on 4 vCPUs (Intel Xeon).", "The learned potential PET-OMat, screening and relaxations of candidate slabs, 3 runs (at most 128 atoms): from 72 s (1 face) to 8.3 min (12 faces) on 16 vCPUs, summing to 11 min.", "r²SCAN single point, 7 runs: from 10 s (36 atoms, 16 k-points, cell with vacuum) to 3.0 min (60 atoms, 77 k-points, cell with vacuum) on 16 vCPUs, summing to 5.7 min.", "r²SCAN single point, 11 runs: from 6 s (12 atoms, 72 k-points) to 44 s (36 atoms, 12 k-points, cell with vacuum) on 4 vCPUs, summing to 3.7 min.", "r²SCAN relaxation in a fixed cell, 8 runs (cell with vacuum): from 16 s (36 atoms, 16 k-points, 5 steps) to 36 s (60 atoms, 8 k-points, 6 steps) on 16 vCPUs, summing to 3.5 min.", "r²SCAN single point with band energies, 4 runs (cell with vacuum): from 29 s (36 atoms, 16 k-points, bands at 28 k-points) to 90 s (36 atoms, 12 k-points, bands at 22 k-points) on 16 vCPUs, summing to 4.4 min.", "r²SCAN single point with band energies, 2 runs (12 atoms, bands at 1 k-point): 5 s (36 k-points) and 5 s (32 k-points) on 4 vCPUs.", "HSE06 single point with band energies (12 atoms, 36 k-points, bands at 3 k-points): 15 s on 16 vCPUs (AMD EPYC).", "HSE06 single point, 4 runs (cell with vacuum): from 17 s (24 atoms, 9 k-points) to 55 s (36 atoms, 6 k-points) on 16 vCPUs, summing to 2.1 min.", "Together these used 7.5 vCPU-hours.", "These runs were for 4 cuts of its faces together."]}}